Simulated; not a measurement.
{"formula": "MgGeP2", "space_group": "P-4m2", "property": "elastic stiffness", "method": {"name": "r²SCAN, from the stresses under strains of about 1% with the atoms relaxed, at 0 K", "program": "dft", "known_error": "In our tests of r²SCAN on semiconductors and insulators without moments, the bulk modulus was typically 6% from the measured one (167 crystals), and the shear modulus 4%, mostly too high (57)."}, "notes": ["The constants are the independent ones, in Voigt's notation, with x along a and y in the plane of a and b.", "The first three moduli are a polycrystal's, as Hill's means of Reuss's and Voigt's bounds, and they give the sound speeds and the Debye temperature. The hydrostatic bulk modulus is a single crystal's, in the limit of zero pressure. The minimum conductivity is Cahill's estimate of what vibrations alone would carry in the same solid fully disordered, at high temperature, and isn't the crystal's.", "An elastically stable crystal can still have unstable vibrations."], "values": {"bulk_modulus_GPa": 71.5, "shear_modulus_GPa": 34.0, "young_modulus_GPa": 88.0, "poisson_ratio": 0.29, "elastically_stable": true, "elastic_constants_GPa": {"C11": 136, "C12": 19.7, "C13": 51.6, "C33": 128, "C44": 39.7, "C66": 15.1}, "density_g_per_cm3": 3.0, "hydrostatic_bulk_modulus_GPa": 71.2, "bulk_modulus_bounds_GPa": [71.2, 71.8], "shear_modulus_bounds_GPa": [30.6, 37.4], "universal_anisotropy_index": 1.1, "bulk_over_shear_modulus": 2.1, "young_moduli_along_x_y_z_GPa": [115, 115, 94.3], "linear_compressibilities_along_x_y_z_per_TPa": [5.24, 5.24, 3.57], "longitudinal_sound_speed_km_per_s": 6.24, "transverse_sound_speed_km_per_s": 3.36, "mean_sound_speed_km_per_s": 3.76, "debye_temperature_K": 399, "minimum_lattice_thermal_conductivity_W_per_m_K": 0.92}, "measured": ["Measured on MgGeP2 (sphalerite, F-43m): density 2.92 g/cm³ (298 K, X-ray)."], "structure": {"cell": {"a": 3.85, "c": 5.927}, "sites": [["Mg", "1a", 0, 0, 0], ["Ge", "1c", 0.5, 0.5, 0.5], ["P", "2g", 0, 0.5, 0.2693]], "relaxed_in": "r²SCAN", "starting_structure": "a calculated one from the Materials Project"}, "ground_state": {"method": "r²SCAN", "program": "dft", "energy_above_hull_meV_per_atom": 72, "magnetic_order": "none"}, "notes_on_the_results": {"notes": ["The remaining notes are on the crystal's structure and ground state.", "Another structure of this formula, one from the Materials Project in space group I-42d, lies 68 meV per atom below the crystal.", "At its size, the gap in r²SCAN is typically 20 to 40% too narrow, by our tests, and can be under half the real one."]}, "run_times": {"this_property": ["r²SCAN relaxation in a fixed cell for the elastic constants, 2 runs (4 atoms, 576 k-points, 4 steps): 14 to 21 s each on 16 vCPUs (AMD EPYC).", "r²SCAN relaxation in a fixed cell for the elastic constants, 3 runs (4 atoms, 576 k-points): from 10 s (1 step) to 31 s (3 steps) on 4 vCPUs (AMD EPYC), summing to 70 s.", "Together these used 14 vCPU-minutes."]}}